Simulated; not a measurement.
{"material": "RuO₂ on β-Ga₂O₃(010)", "family": "contacts to zinc oxide and gallium oxide", "design": {"semiconductor": "beta-Ga2O3", "face": "(010)", "contact": "RuO2"}, "name": "RuO₂ on β-Ga₂O₃(010)", "semiconductor": "beta-Ga2O3", "semiconductor_face": "(010)", "contact": "RuO2", "contact_structure": "rutile type", "contact_space_group": "P4_2/mnm", "spin": "none, so any magnetic order is left out", "terminating_element": null, "segregated_element": null, "method": "Periodic cells of alternating semiconductor and contact, each with two interfaces and its own orientation of the contact, which takes the strain. The learned potential PET-MAD chose each cell's endings and arrangement. The DFT code then relaxed all but the semiconductor's middle in r²SCAN (PAW, 480 eV). A barrier joins r²SCAN's Fermi level to the bulk's HSE06 band edges through the electrostatic potential in that middle. It and the interface energy are means of the cell's two interfaces. The interface energy is against the bulk semiconductor and the strained contact, whose strain energy is the learned potential's, at the chemical potentials given, which are in the middle of any range that is left free, and against the pure element for any added atoms. That with no reservoir has each cell at the potentials that favour it least, of those that the two crystals allow. A relaxation has settled once its forces are under 0.12 eV/Å and the next step promises under 0.03 eV, or once they are under 0.35 eV/Å and two steps have gained under 0.03 eV.", "check_against_measurements": {"summary": "This method failed its comparison with measurements on such contacts. Against published electron barriers of 28 contacts on ZnO and β-Ga₂O₃, it was 0.57 eV off (root mean square), and 0.28 eV too low on average. The difference between two contacts was 0.75 eV off, which is worse than the 0.25 eV of predicting none, as it makes barriers vary with the metal far more than measured ones do. Compounds and interface energies are unchecked. That comparison came before the search was made to favour stoichiometric faces, and a rerun of most of its cases was still worse than predicting none. The calculated gaps of ZnO and β-Ga₂O₃ are only 2.50 and 4.19 eV, against a measured 3.35 (as quoted in Allen's thesis, University of Canterbury, 2008) and 4.88 (as quoted by Mock et al., Physical Review B 96, 245205, 2017), so hole barriers are probably too low. So these values are this method's, and aren't known to be a real contact's.", "properties": {}}, "notes": ["with one cell, the barrier is that of the arrangement found, and another search could give a different one", "every interface is clean and at 0 K; the search lets the outer 3 to 4 Å of each crystal mix, which for a reactive metal can take up most or all of the contact, as that may be only 11 Å thick", "the search is short and can miss the lowest arrangement, and the barriers have no image lowering or band bending", "the k-mesh is shifted to leave out the zone's centre, so states at a band's very edge aren't sampled; a negative barrier means that the Fermi level lies in the band, and its size is rough"], "caution": "Some of these results are doubtful; see the notes after them.", "electron_barrier_eV": 1.48, "hole_barrier_eV": 2.7, "hse06_band_gap_eV": 4.19, "interface_energy_J_per_m2": 1.12, "interface_energy_with_no_reservoir_J_per_m2": 1.38, "values_are": "means over the cells", "cells_without_a_result": 0, "barrier_standard_error_eV": 0.6, "barrier_standard_error_is": "from the difference between a cell's two interfaces", "chemical_potentials_against_the_elements_eV": {"Ga": -3.89, "O": -0.89, "Ru": -1.77}, "cells": [{"contact_face": "(110)", "contact_strains_percent": [-6.0, -6.6], "area_angstrom2": 69.1, "formula": "Ga61O158Ru32", "electron_barrier_eV": 1.48, "hole_barrier_eV": 2.7, "interface_energy_J_per_m2": 1.12, "rough_electron_barriers_at_the_semiconductors_upper_and_lower_faces_from_the_field_in_its_middle_eV": [2.09, 0.88], "k_mesh": [6, 2, 1], "largest_force_eV_per_angstrom": 0.235, "relaxation_settled": true, "thickest_mixed_layer_angstrom": 0.0, "contact_atoms": 103, "contact_atoms_over_3.6_angstrom_from_the_semiconductors": 63, "structure_from_the_learned_potential": {"lattice_angstrom": [[5.808, 0.0, 0.0], [2.884, 11.902, 0.0], [0.01, -1.344, 37.831]], "species": ["O", "O", "O", "O", "O", "O", "Ru", "Ru", "Ru", "O", "O", "Ru", "Ru", "Ru", "O", "O", "O", "O", "O", "O", "O", "O", "Ru", "Ru", "O", "O", "O", "Ga", "O", "O", "O", "O", "Ga", "Ga", "Ga", "O", "O", "Ga", "Ga", "Ga", "O", "O", "O", "O", "O", "Ga", "O", "Ga", "O", "O", "O", "O", "Ga", "O", "Ga", "O", "Ga", "Ga", "Ga", "Ga", "Ga", "Ga", "O", "O", "O", "O", "O", "O", "Ga", "Ga", "Ga", "Ga", "O", "O", "O", "O", "O", "O", "Ga", "Ga", "Ga", "Ga", "O", "O", "O", "O", "O", "O", "Ga", "Ga", "Ga", "Ga", "O", "O", "O", "O", "O", "O", "Ga", "Ga", "Ga", "Ga", "O", "O", "O", "O", "O", "O", "Ga", "Ga", "Ga", "Ga", "O", "O", "O", "O", "O", "O", "Ga", "Ga", "Ga", "Ga", "O", "O", "O", "O", "O", "O", "Ga", "Ga", "Ga", "Ga", "O", "O", "O", "O", "O", "O", "Ga", "Ga", "Ga", "Ga", "O", "O", "O", "O", "O", "O", "O", "O", "O", "O", "Ga", "O", "Ga", "Ga", "Ga", "O", "Ga", "O", "O", "Ga", "O", "O", "O", "Ga", "Ga", "O", "O", "O", "O", "Ga", "Ga", "Ga", "Ga", "O", "O", "O", "O", "O", "Ru", "O", "O", "O", "O", "O", "O", "O", "Ru", "O", "Ru", "Ru", "Ru", "Ru", "Ru", "O", "Ru", "O", "O", "O", "O", "O", "O", "O", "O", "O", "O", "O", "O", "O", "O", "Ru", "Ru", "Ru", "Ru", "Ru", "Ru", "Ru", "Ru", "O", "O", "O", "O", "O", "O", "O", "O", "O", "O", "O", "O", "O", "O", "O", "O", "Ru", "Ru", "Ru", "Ru", "Ru", "Ru", "Ru", "Ru", "O", "O", "O", "O", "O", "O", "O", "O"], "cartesian_positions_angstrom": [[2.856, 8.208, -16.008], [5.764, 8.236, -15.822], [2.828, 2.148, -15.219], [5.689, 2.144, -15.025], [4.23, 10.009, -14.466], [7.252, 10.035, -14.473], [7.376, 8.223, -14.575], [4.147, 8.207, -14.574], [5.726, 11.071, -14.429], [7.198, 6.394, -14.522], [4.389, 6.394, -14.503], [5.806, 5.272, -14.195], [1.444, 2.138, -13.837], [4.141, 2.178, -13.696], [4.335, 4.106, -13.647], [1.485, 4.043, -13.653], [1.353, 0.231, -13.584], [4.267, 0.263, -13.54], [5.763, 8.386, -13.358], [2.858, 8.13, -13.158], [5.8, 2.024, -12.396], [2.717, 2.127, -12.221], [2.946, 4.098, -12.306], [5.714, -0.04, -12.259], [5.803, 5.772, -12.191], [2.786, 5.902, -12.069], [2.693, 10.062, -11.911], [5.72, 7.529, -11.811], [1.342, 0.029, -10.764], [1.587, 3.836, -10.678], [4.336, -0.032, -10.718], [4.158, 3.935, -10.65], [5.781, 4.74, -10.684], [2.872, 7.01, -10.654], [1.447, 1.89, -10.572], [7.094, 8.025, -10.599], [4.46, 7.923, -10.535], [7.385, 9.989, -10.414], [4.328, 10.87, -9.244], [4.39, 1.067, -9.232], [5.83, 5.864, -9.182], [5.897, 9.841, -9.151], [5.958, 2.017, -9.147], [2.793, 2.036, -9.144], [2.825, 5.997, -9.112], [2.995, 4.065, -9.098], [2.789, 9.88, -8.994], [5.672, 7.813, -8.994], [4.391, 11.853, -7.661], [4.331, 0.067, -7.652], [4.195, 3.986, -7.599], [1.588, 3.872, -7.632], [5.809, 4.856, -7.62], [7.09, 8.02, -7.599], [2.862, 7.019, -7.584], [4.475, 7.892, -7.543], [1.36, 1.875, -7.591], [7.338, 10.049, -7.523], [4.346, 10.852, -6.102], [4.351, 1.073, -6.094], [2.988, 4.056, -6.062], [5.707, 7.824, -6.036], [2.747, 9.945, -6.059], [5.962, 1.955, -6.092], [5.928, 9.847, -6.098], [2.765, 2.058, -6.099], [2.832, 5.988, -6.075], [5.853, 5.892, -6.099], [5.802, 4.873, -4.557], [2.89, 7.029, -4.557], [7.328, 10.013, -4.557], [1.364, 1.888, -4.557], [4.192, 3.996, -4.557], [4.5, 7.906, -4.557], [1.58, 3.888, -4.557], [7.111, 8.013, -4.557], [4.309, 0.045, -4.557], [4.382, 11.857, -4.557], [4.339, 10.824, -3.038], [4.352, 1.078, -3.038], [2.982, 4.062, -3.038], [5.709, 7.839, -3.038], [2.729, 9.947, -3.038], [5.962, 1.955, -3.038], [5.926, 9.839, -3.038], [2.766, 2.062, -3.038], [2.847, 5.996, -3.038], [5.844, 5.906, -3.038], [5.802, 4.873, -1.519], [2.89, 7.029, -1.519], [7.328, 10.013, -1.519], [1.364, 1.888, -1.519], [4.192, 3.996, -1.519], [4.5, 7.906, -1.519], [1.58, 3.888, -1.519], [7.111, 8.013, -1.519], [4.309, 0.045, -1.519], [4.382, 11.857, -1.519], [4.339, 10.824, 0.0], [4.352, 1.078, 0.0], [2.982, 4.062, 0.0], [5.709, 7.839, 0.0], [2.729, 9.947, 0.0], [5.962, 1.955, 0.0], [5.926, 9.839, 0.0], [2.766, 2.062, 0.0], [2.847, 5.996, 0.0], [5.844, 5.906, 0.0], [5.802, 4.873, 1.519], [2.89, 7.029, 1.519], [7.328, 10.013, 1.519], [1.364, 1.888, 1.519], [4.192, 3.996, 1.519], [4.5, 7.906, 1.519], [1.58, 3.888, 1.519], [7.111, 8.013, 1.519], [4.309, 0.045, 1.519], [4.382, 11.857, 1.519], [4.339, 10.824, 3.038], [4.352, 1.078, 3.038], [2.982, 4.062, 3.038], [5.709, 7.839, 3.038], [2.729, 9.947, 3.038], [5.962, 1.955, 3.038], [5.926, 9.839, 3.038], [2.766, 2.062, 3.038], [2.847, 5.996, 3.038], [5.844, 5.906, 3.038], [5.802, 4.873, 4.557], [2.89, 7.029, 4.557], [7.328, 10.013, 4.557], [1.364, 1.888, 4.557], [4.192, 3.996, 4.557], [4.5, 7.906, 4.557], [1.58, 3.888, 4.557], [7.111, 8.013, 4.557], [4.309, 0.045, 4.557], [4.382, 11.857, 4.557], [4.38, 10.835, 6.102], [4.329, 1.073, 6.106], [2.95, 4.051, 6.044], [5.735, 7.843, 6.009], [2.773, 9.951, 6.052], [5.96, 1.904, 6.114], [5.958, 9.846, 6.059], [2.75, 2.043, 6.055], [2.846, 6.007, 6.09], [5.852, 5.907, 6.096], [7.218, 8.064, 7.502], [1.495, 3.821, 7.552], [4.521, 7.992, 7.532], [4.15, 4.004, 7.523], [7.433, 10.057, 7.572], [4.329, 0.016, 7.632], [2.967, 7.03, 7.618], [1.307, 1.794, 7.666], [5.761, 4.866, 7.632], [4.342, 11.798, 7.68], [5.865, 7.993, 8.863], [2.748, 1.907, 8.994], [5.925, 9.884, 9.071], [2.926, 3.774, 9.009], [5.732, 6.082, 9.093], [2.807, 9.972, 9.184], [2.942, 6.048, 9.166], [4.392, 10.919, 9.322], [4.212, 0.838, 9.296], [5.836, 1.743, 9.301], [1.522, 4.177, 10.211], [4.368, 3.917, 10.208], [6.931, 7.961, 10.407], [4.345, 5.716, 10.5], [5.953, 3.069, 10.587], [7.281, 6.073, 10.532], [7.446, 9.755, 10.65], [7.012, 11.643, 10.835], [4.38, 11.717, 11.006], [2.961, 6.109, 11.693], [5.759, 5.907, 11.682], [5.803, 9.8, 12.228], [5.654, 11.799, 12.378], [2.899, 3.324, 12.3], [2.706, 9.484, 12.329], [5.821, 3.214, 12.454], [4.231, 1.24, 12.86], [1.506, 1.339, 13.157], [4.365, 7.492, 13.386], [7.193, 7.393, 13.437], [4.209, 3.023, 13.644], [4.264, 11.177, 13.76], [1.614, 3.128, 13.67], [2.933, 6.238, 13.617], [5.685, 0.435, 13.892], [4.289, 9.327, 13.605], [5.722, 6.164, 13.582], [7.02, 11.16, 13.864], [7.111, 9.293, 13.685], [1.459, 5.034, 13.807], [4.291, 4.901, 13.886], [5.818, 3.033, 14.929], [2.828, 9.147, 14.922], [5.678, 9.154, 14.996], [2.896, 2.886, 15.124], [5.748, 0.589, 15.801], [2.854, 0.518, 16.24], [2.878, 6.484, 15.568], [5.747, 6.454, 15.473], [7.222, 10.534, 16.753], [4.233, 10.562, 16.764], [1.451, 4.51, 16.632], [4.31, 4.503, 16.627], [5.785, 3.362, 16.838], [2.88, 3.34, 17.049], [2.835, 9.331, 16.9], [5.715, 9.406, 16.879], [4.405, 0.398, 17.34], [1.3, 0.415, 17.351], [7.159, 6.349, 16.797], [4.364, 6.338, 16.818], [4.372, 2.231, 17.377], [1.386, 2.242, 17.397], [7.149, 8.182, 17.047], [4.313, 8.161, 17.101], [5.756, 0.254, 18.772], [2.851, 0.349, 18.662], [2.853, 6.225, 18.034], [5.768, 6.185, 18.177], [5.77, 3.657, 18.86], [2.869, 3.604, 18.997], [2.836, 9.665, 18.845], [5.74, 9.761, 18.773], [4.35, 1.731, 20.414], [1.348, 1.719, 20.442], [7.197, 7.735, 19.702], [4.333, 7.737, 19.72], [5.769, 6.57, 20.084], [2.86, 6.557, 19.91], [5.74, 0.544, 20.862], [2.854, 0.588, 20.632], [4.4, 3.569, 20.281], [1.326, 3.561, 20.285], [7.133, 9.541, 20.143], [4.347, 9.552, 20.146], [4.315, 5.411, 20.294], [1.412, 5.404, 20.29], [7.161, 11.272, 20.843], [4.3, 11.29, 20.861], [5.778, 3.486, 21.734], [2.863, 3.547, 21.408], [2.837, 9.32, 21.233], [5.738, 9.346, 21.52]]}, "structure_relaxed_in_r2scan": {"lattice_angstrom": [[5.808, 0.0, 0.0], [2.884, 11.902, 0.0], [-0.05, -1.519, 37.863]], "species": ["O", "O", "O", "O", "O", "O", "Ru", "Ru", "Ru", "O", "O", "Ru", "Ru", "Ru", "O", "O", "O", "O", "O", "O", "O", "O", "Ru", "Ru", "O", "O", "O", "Ga", "O", "O", "O", "O", "Ga", "Ga", "Ga", "O", "O", "Ga", "Ga", "Ga", "O", "O", "O", "O", "O", "Ga", "O", "Ga", "O", "O", "O", "O", "Ga", "O", "Ga", "O", "Ga", "Ga", "Ga", "Ga", "Ga", "Ga", "O", "O", "O", "O", "O", "O", "Ga", "Ga", "Ga", "Ga", "O", "O", "O", "O", "O", "O", "Ga", "Ga", "Ga", "Ga", "O", "O", "O", "O", "O", "O", "Ga", "Ga", "Ga", "Ga", "O", "O", "O", "O", "O", "O", "Ga", "Ga", "Ga", "Ga", "O", "O", "O", "O", "O", "O", "Ga", "Ga", "Ga", "Ga", "O", "O", "O", "O", "O", "O", "Ga", "Ga", "Ga", "Ga", "O", "O", "O", "O", "O", "O", "Ga", "Ga", "Ga", "Ga", "O", "O", "O", "O", "O", "O", "Ga", "Ga", "Ga", "Ga", "O", "O", "O", "O", "O", "O", "O", "O", "O", "O", "Ga", "O", "Ga", "Ga", "Ga", "O", "Ga", "O", "O", "Ga", "O", "O", "O", "Ga", "Ga", "O", "O", "O", "O", "Ga", "Ga", "Ga", "Ga", "O", "O", "O", "O", "O", "Ru", "O", "O", "O", "O", "O", "O", "O", "Ru", "O", "Ru", "Ru", "Ru", "Ru", "Ru", "O", "Ru", "O", "O", "O", "O", "O", "O", "O", "O", "O", "O", "O", "O", "O", "O", "Ru", "Ru", "Ru", "Ru", "Ru", "Ru", "Ru", "Ru", "O", "O", "O", "O", "O", "O", "O", "O", "O", "O", "O", "O", "O", "O", "O", "O", "Ru", "Ru", "Ru", "Ru", "Ru", "Ru", "Ru", "Ru", "O", "O", "O", "O", "O", "O", "O", "O"], "cartesian_positions_angstrom": [[2.862, 8.187, -15.986], [5.76, 8.209, -15.782], [3.052, 2.107, -14.982], [5.894, 2.132, -14.918], [4.183, 10.019, -14.488], [7.215, 10.0, -14.458], [7.392, 8.206, -14.527], [4.115, 8.185, -14.511], [5.683, 11.052, -14.415], [7.202, 6.388, -14.497], [4.368, 6.355, -14.473], [5.813, 5.26, -14.202], [1.623, 2.192, -13.632], [4.497, 2.084, -13.529], [4.416, 4.004, -13.653], [1.482, 4.068, -13.714], [1.428, 0.266, -13.487], [4.294, 0.181, -13.658], [5.749, 8.376, -13.332], [2.868, 8.129, -13.096], [6.047, 2.091, -12.124], [2.922, 2.012, -12.11], [2.937, 3.986, -12.304], [5.624, 0.085, -12.248], [5.847, 5.738, -12.18], [2.882, 5.832, -12.108], [2.611, 10.165, -11.976], [5.728, 7.488, -11.8], [1.283, 0.036, -10.724], [1.623, 3.836, -10.643], [4.273, -0.005, -10.688], [4.161, 3.915, -10.641], [5.79, 4.706, -10.681], [2.876, 6.966, -10.721], [1.465, 1.884, -10.512], [7.107, 8.005, -10.61], [4.457, 7.9, -10.542], [7.384, 9.999, -10.448], [4.322, 10.86, -9.241], [4.393, 1.078, -9.216], [5.832, 5.854, -9.184], [5.897, 9.834, -9.152], [5.96, 2.026, -9.09], [2.792, 2.042, -9.088], [2.827, 6.0, -9.13], [3.001, 4.076, -9.1], [2.776, 9.883, -9.011], [5.674, 7.812, -9.013], [4.388, 11.846, -7.653], [4.326, 0.056, -7.643], [4.195, 4.009, -7.59], [1.595, 3.889, -7.604], [5.813, 4.866, -7.617], [7.086, 8.008, -7.593], [2.865, 7.014, -7.604], [4.48, 7.881, -7.55], [1.368, 1.877, -7.572], [7.333, 10.038, -7.542], [4.343, 10.848, -6.103], [4.351, 1.064, -6.097], [2.984, 4.061, -6.068], [5.708, 7.829, -6.045], [2.739, 9.951, -6.06], [5.962, 1.943, -6.077], [5.928, 9.849, -6.092], [2.766, 2.053, -6.081], [2.836, 5.995, -6.077], [5.848, 5.897, -6.09], [5.802, 4.873, -4.557], [2.89, 7.029, -4.557], [7.328, 10.013, -4.557], [1.364, 1.888, -4.557], [4.192, 3.996, -4.557], [4.5, 7.906, -4.557], [1.58, 3.888, -4.557], [7.111, 8.013, -4.557], [4.309, 0.045, -4.557], [4.382, 11.857, -4.557], [4.339, 10.824, -3.038], [4.352, 1.078, -3.038], [2.982, 4.062, -3.038], [5.709, 7.839, -3.038], [2.729, 9.947, -3.038], [5.962, 1.955, -3.038], [5.926, 9.839, -3.038], [2.766, 2.062, -3.038], [2.847, 5.996, -3.038], [5.844, 5.906, -3.038], [5.802, 4.873, -1.519], [2.89, 7.029, -1.519], [7.328, 10.013, -1.519], [1.364, 1.888, -1.519], [4.192, 3.996, -1.519], [4.5, 7.906, -1.519], [1.58, 3.888, -1.519], [7.111, 8.013, -1.519], [4.309, 0.045, -1.519], [4.382, 11.857, -1.519], [4.339, 10.824, 0.0], [4.352, 1.078, 0.0], [2.982, 4.062, 0.0], [5.709, 7.839, 0.0], [2.729, 9.947, 0.0], [5.962, 1.955, 0.0], [5.926, 9.839, 0.0], [2.766, 2.062, 0.0], [2.847, 5.996, 0.0], [5.844, 5.906, 0.0], [5.802, 4.873, 1.519], [2.89, 7.029, 1.519], [7.328, 10.013, 1.519], [1.364, 1.888, 1.519], [4.192, 3.996, 1.519], [4.5, 7.906, 1.519], [1.58, 3.888, 1.519], [7.111, 8.013, 1.519], [4.309, 0.045, 1.519], [4.382, 11.857, 1.519], [4.339, 10.824, 3.038], [4.352, 1.078, 3.038], [2.982, 4.062, 3.038], [5.709, 7.839, 3.038], [2.729, 9.947, 3.038], [5.962, 1.955, 3.038], [5.926, 9.839, 3.038], [2.766, 2.062, 3.038], [2.847, 5.996, 3.038], [5.844, 5.906, 3.038], [5.802, 4.873, 4.557], [2.89, 7.029, 4.557], [7.328, 10.013, 4.557], [1.364, 1.888, 4.557], [4.192, 3.996, 4.557], [4.5, 7.906, 4.557], [1.58, 3.888, 4.557], [7.111, 8.013, 4.557], [4.309, 0.045, 4.557], [4.382, 11.857, 4.557], [4.381, 10.846, 6.112], [4.33, 1.075, 6.108], [2.947, 4.046, 6.053], [5.737, 7.841, 6.011], [2.777, 9.962, 6.038], [5.964, 1.9, 6.108], [5.958, 9.855, 6.047], [2.75, 2.043, 6.049], [2.844, 6.001, 6.083], [5.845, 5.906, 6.094], [7.208, 8.054, 7.486], [1.494, 3.83, 7.547], [4.513, 7.987, 7.514], [4.145, 4.011, 7.528], [7.431, 10.059, 7.547], [4.326, 0.019, 7.627], [2.961, 7.024, 7.615], [1.306, 1.806, 7.671], [5.753, 4.876, 7.646], [4.349, 11.814, 7.68], [5.854, 7.993, 8.845], [2.745, 1.916, 8.998], [5.932, 9.888, 9.032], [2.917, 3.788, 9.026], [5.721, 6.096, 9.096], [2.831, 9.964, 9.125], [2.934, 6.063, 9.172], [4.402, 10.934, 9.324], [4.21, 0.844, 9.294], [5.835, 1.749, 9.299], [1.494, 4.203, 10.199], [4.367, 3.95, 10.206], [6.923, 7.99, 10.384], [4.334, 5.744, 10.532], [5.942, 3.074, 10.591], [7.266, 6.099, 10.545], [7.44, 9.772, 10.551], [7.014, 11.614, 10.806], [4.388, 11.584, 11.059], [2.941, 6.153, 11.703], [5.747, 6.005, 11.699], [5.835, 9.716, 12.405], [5.699, 11.716, 12.411], [2.85, 3.33, 12.22], [2.752, 9.51, 12.19], [5.769, 3.287, 12.433], [4.214, 1.244, 12.862], [1.39, 1.357, 12.958], [4.307, 7.488, 13.448], [7.218, 7.399, 13.492], [4.117, 3.034, 13.596], [4.279, 11.237, 13.837], [1.588, 3.095, 13.637], [2.908, 6.205, 13.652], [5.732, 0.534, 14.017], [4.164, 9.358, 13.613], [5.727, 6.201, 13.625], [7.2, 11.186, 13.87], [7.357, 9.31, 13.7], [1.427, 5.002, 13.811], [4.277, 4.895, 13.876], [5.761, 2.913, 14.898], [2.884, 9.134, 15.1], [5.727, 9.193, 14.89], [2.857, 2.804, 15.092], [5.789, 0.52, 15.945], [2.882, 0.432, 16.411], [2.869, 6.4, 15.587], [5.751, 6.394, 15.522], [7.244, 10.49, 16.858], [4.291, 10.493, 16.89], [1.427, 4.431, 16.631], [4.307, 4.433, 16.644], [5.771, 3.242, 16.798], [2.87, 3.254, 17.012], [2.866, 9.3, 17.026], [5.766, 9.338, 16.818], [4.436, 0.325, 17.504], [1.328, 0.327, 17.513], [7.174, 6.268, 16.859], [4.351, 6.268, 16.866], [4.349, 2.147, 17.396], [1.391, 2.148, 17.38], [7.193, 8.102, 17.052], [4.344, 8.101, 17.086], [5.792, 0.239, 18.94], [2.883, 0.301, 18.835], [2.854, 6.143, 18.112], [5.762, 6.123, 18.22], [5.778, 3.484, 18.843], [2.868, 3.429, 18.992], [2.852, 9.583, 18.929], [5.767, 9.629, 18.77], [4.386, 1.625, 20.622], [1.41, 1.617, 20.677], [7.182, 7.623, 19.8], [4.317, 7.628, 19.797], [5.751, 6.456, 20.168], [2.845, 6.438, 19.99], [5.798, 0.42, 20.992], [2.916, 0.477, 20.893], [4.42, 3.44, 20.27], [1.32, 3.429, 20.28], [7.127, 9.442, 20.189], [4.403, 9.452, 20.184], [4.314, 5.28, 20.253], [1.384, 5.275, 20.255], [7.218, 11.156, 20.925], [4.356, 11.169, 20.954], [5.768, 3.46, 21.733], [2.872, 3.494, 21.359], [2.862, 9.239, 21.244], [5.755, 9.189, 21.574]]}}], "notes_on_the_results": {"notes": ["the search could add or remove atoms at the chemical potentials given, as if from a reservoir, and the interface energy includes what that gained; had the two crystals been their only source, with pure elements left over, the same cells would give 1.38 J/m², or less if those elements reacted in turn", "the valence edge is the highest level on the k-mesh, without spin–orbit coupling, so the gap and the hole barrier may be a little over this method's converged values"]}, "run_times": ["structure search with the learned potential PET-MAD (251 atoms): 1,053 s on 16 vCPUs (AMD EPYC).", "r²SCAN relaxation (251 atoms): 1,442 s on 16 vCPUs (Intel Xeon).", "r²SCAN single point (251 atoms): 1,430 s on 16 vCPUs (Intel Xeon)."]}